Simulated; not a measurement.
{"formula": "NaWSbO6", "space_group": "Imma", "property": "refractive index and optical absorption", "method": {"name": "r²SCAN by independent particles, moved to HSE06's gap, without excitons, local fields, phonons or spin–orbit coupling", "program": "dft", "known_error": "In our tests on 54 crystals with direct gaps over 1.2 eV, it missed the refractive index measured below the gap by 3% on average, while Abbe numbers were about a quarter too high, and absorption near the edge was often only half the measured."}, "notes": ["If p, d or f levels of W and Sb form a band edge, spin–orbit coupling mixes them, which can brighten a weak or forbidden transition, though not one that parity forbids, and can shrink the spread between polarisations.", "The onsets share the error of HSE06's gap. In our tests on 35 oxides of early transition metals to which it gave over 4 eV, HSE06's gap was always wider than the measured one, mostly an edge of absorption, by 1.0 eV on average.", "Coordinates of k are in the reciprocal axes of the conventional cell.", "The remaining notes are on the crystal's structure and ground state.", "In a wide-gap oxide of Ti, V, Nb, Ta, Mo or W, the gap in r²SCAN is typically 0 to 15% below the measured edge of absorption, by our tests.", "With spin–orbit coupling a gap in r²SCAN is usually too narrow, so it needn't be nearer the real one than the gap without."], "caution": "Some of these results are doubtful; see the notes after them.", "values": {"refractive_index_at_long_wavelengths": 1.95, "electronic_permittivity": 3.8, "refractive_index_at_589_nm": 2.02, "refractive_index_at_589_nm_by_polarisation": {"along a": 1.97, "along b": 2.08, "along c": 2.0}, "birefringence_at_long_wavelengths": 0.096, "birefringence_at_589_nm": 0.118, "abbe_number": 20, "onset_of_direct_absorption_at_1_per_μm_eV": 4.52, "onset_above_band_gap_eV": 0.17, "onset_of_direct_absorption_at_10_per_μm_eV": 4.7, "direct_absorption_at_589_nm_per_μm": 0, "efficiency_of_an_ideal_solar_cell_0.5_μm_thick_by_direct_absorption_percent": 0.0}, "structure": {"cell": {"a": 7.185, "b": 7.312, "c": 10.272}, "sites": [["Na", "4a", 0, 0, 0], ["W", "4b", 0, 0, 0.5], ["Sb", "4c", 0.25, 0.25, 0.25], ["O", "4e", 0, 0.25, 0.1707], ["O", "4e", 0, 0.25, 0.5542], ["O", "16j", 0.1899, 0.0581, 0.3779]], "relaxed_in": "r²SCAN", "starting_structure": "a calculated one from the Materials Project"}, "ground_state": {"method": "r²SCAN", "program": "dft", "energy_above_hull_meV_per_atom": 22, "magnetic_order": "none"}, "notes_on_the_results": {"notes": ["Every transition is moved up by 0.99 eV, which makes the least direct gap 4.45 eV, as in HSE06. The band gap in HSE06 is 4.35 eV, and without phonons nothing is absorbed between the two.", "The transition across r²SCAN's least direct gap, at the zone-boundary point k = (0, 0, 1), is forbidden or nearly so: its Kane energy 2|p|²/m is under 0.01 eV. The first transition at that point whose mean Kane energy is 1 eV or more lies 0.24 eV higher.", "Some polarisation reaches 1 per μm at 4.49 eV, and at 4.57 eV all of them do, a spread of 0.09 eV. By axis, it is first reached at 4.52 eV along a, 4.57 eV along b and 4.49 eV along c.", "Up to 11 eV, the mean ε₂, smoothed by 0.1 eV, has a peak of 9.8 at 5.4 eV.", "Spin–orbit coupling, which is left out, narrows the least direct gap by 0.11 eV, and may move the onsets by as much."]}, "run_times": {"this_property": ["HSE06 single point with band energies (18 atoms, 3×3×3 k-mesh, bands at 6 k-points): 83 s on 16 vCPUs (Intel Xeon).", "r²SCAN single point with independent-particle optics (18 atoms, 72 k-points, 36-point k-mesh for the optics, 141 bands, k·p interpolation between the k-points): 85 s on 4 vCPUs (Intel Xeon).", "r²SCAN single point with independent-particle optics (18 atoms, 72 k-points, 1 k-point for the optics, 40 empty bands): 31 s on 4 vCPUs (Intel Xeon).", "Together these used 30 vCPU-minutes."]}}